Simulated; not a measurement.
{"material": "I4₁/amd HfSiO₄(101) on Fm-3m Ir(100)", "what": "A dielectric film's permittivity, and the inverse capacitance of its ideal interface, calculated in r²SCAN+rVV10", "check_against_measurements": "The interface capacitance from this method failed its check against measurements, so it is only an ideal, abrupt interface's and shouldn't be taken for a real device's. On six measured capacitors it did worse than guessing, being about 60 m²/F too low for two of amorphous Al₂O₃, for which sapphire stood in, and from 7 too low to 9 too high for the others. The permittivities were far better than guessing, but also missed the bars that were set beforehand: the static one through a few crystals with soft modes, and the electronic one narrowly.", "cell": {"method": "Both lattices are from r²SCAN+rVV10 in VASP, and the electrode is strained to fit the film. This is the pair's smallest fit, whose faces needn't be those that would grow. The learned potential PET-MAD, with D3's dispersion, relaxed 32 placings and chose the endings and how the two lie. r²SCAN+rVV10 in our DFT code then relaxed the stack to 0.01 eV/Å, within any symmetry that it nearly had, and with the electrode's last 3 Å held where that potential left it. The DFT runs have no spin. It wasn't searched for unstable modes, and nothing tests whether the two would react.", "film": {"bulk_lattice_lengths_A": [6.557, 6.557, 5.963], "atoms": 120, "thickness_between_outer_atoms_A": 20.7, "plane_at_the_interface_before_relaxing": "4 O and 2 Hf"}, "electrode": {"bulk_lattice_lengths_A": [3.833, 3.833, 3.833], "atoms": 40, "thickness_between_outer_atoms_A": 7.7, "plane_at_the_interface_before_relaxing": "8 Ir", "strain_in_the_plane": "+2.6% and −3.6%"}, "shortest_distance_across": "2.19 Å, from the electrode's Ir to the film's O"}, "definitions": "The permittivity is along the film's normal. For a film of thickness t, 1/C per area is t/(ε ε₀) plus this one interface's inverse capacitance, and a capacitor's other interface adds its own. t counts from where the film would begin if all its atoms had the density of its middle, and each Å by which that plane is moved into the film adds 11.29/ε m²/F. A negative value only means that the film acts thinner than t. The added oxide thickness is the same quantity in Å of SiO₂. The electrode's imperfect screening is included. A small part of that, the Fermi level's rise within its bands, was worked out from its levels outside the program. Here t counts from 1.38 Å above the electrode's highest atom. Our DFT code's own output counts t from the input's dielectric_boundary, midway between the two sides, and lacks that small part, so it prints another value.", "with_relaxed_ions": {"method": "r²SCAN+rVV10, on 5×3 k-points with 0.15 eV of Gaussian smearing. A charged sheet over the film draws in 3×10¹² electrons per cm², and the values come from a straight line through the potential's change in the film. The ions relax in its field, at 0 K, with the film free along its normal and in shear but clamped in its plane. Constant forces cancel those that the first relaxation left.", "program": "Our DFT code (PAW, 500 eV)", "known_error": "The permittivity was a median of 4% from measurements at room temperature, on 39 crystals, but four of the five measured above 30 came out 18 to 110% too high. The inverse capacitance failed its check, and in trials on about 40 stacks a thicker film, a tighter relaxation or an electrode's finer k-mesh moved it by up to 0.8 m²/F, but for one that then fell into another structure.", "errors_from_the_lines_bend_and_any_leak_alone": {"permittivity": 0.02, "inverse_capacitance_m2_per_F": 0.02}, "static_permittivity": 11.5, "inverse_interface_capacitance_m2_per_F": 0.3, "added_oxide_thickness_A": 0.1}, "with_frozen_ions": {"method": "r²SCAN+rVV10, on 5×3 k-points with 0.15 eV of Gaussian smearing. A charged sheet over the film draws in 3×10¹² electrons per cm², and the values come from a straight line through the potential's change in the film. The ions are frozen.", "program": "Our DFT code (PAW, 500 eV)", "known_error": "The permittivity was 5% too high on average, against 36 measured crystals. This inverse capacitance wasn't compared with measurements. A k-mesh twice as fine moved it by up to 0.3 m²/F on ten electrodes. VASP repeated it within 0.5 on five of the six stacks that had a value in both codes.", "errors_from_the_lines_bend_and_any_leak_alone": {"permittivity": 0.002, "inverse_capacitance_m2_per_F": 0.02}, "electronic_permittivity": 3.77, "inverse_interface_capacitance_m2_per_F": 0.0, "added_oxide_thickness_A": 0.0}, "bulk_crystal": {"method": "The dielectric response of the film's bulk crystal in r²SCAN+rVV10, along the film's normal, at 0 K and in a fixed cell", "program": "our DFT code", "known_error": "Against measurements, the electronic value was 5% too high on average (41 crystals). The static one was a median of 5% off (43), but up to 60% too high where a mode is soft, and over three times too high in rutile.", "pressure_at_this_lattice_GPa": 0.7, "static_permittivity": 11.4, "electronic_permittivity": 3.77}, "structure": {"about": "As relaxed above. The first 120 atoms are the film's.", "cell_in_the_plane_A": [[5.512, 0.0], [-2.288, 10.542]], "symbols": "Hf O O O O Si Si O O O O Hf Hf O O O O Si Si O O O O Hf Hf O O O O Si Si O O O O Hf Hf O O O O Si Si O O O O Hf Hf O O O O Si Si O O O O Hf Hf O O O O Si Si O O O O Hf Hf O O O O Si Si O O O O Hf Hf O O O O Si Si O O O O Hf Hf O O O O Si Si O O O O Hf Hf O O O O Si Si O O O O Hf Ir Ir Ir Ir Ir Ir Ir Ir Ir Ir Ir Ir Ir Ir Ir Ir Ir Ir Ir Ir Ir Ir Ir Ir Ir Ir Ir Ir Ir Ir Ir Ir Ir Ir Ir Ir Ir Ir Ir Ir", "positions_A": "4.46 3.31 36.24; 3.09 4.75 36.41; -0.07 1.57 36.41; 2.84 2.11 35.94; 0.51 4.46 35.59; 0.24 0.18 35.66; 2.92 2.17 34.36; 4.25 3.15 34.22; 0.37 0.28 33.99; 1.65 2.75 33.55; 3.10 0.78 33.55; 0.26 4.28 33.26; 1.35 1.01 32.20; -0.08 2.51 31.84; 3.99 4.47 31.84; 1.24 5.00 31.59; 2.81 2.09 31.10; 4.12 3.05 31.07; 1.36 5.09 29.97; 1.05 0.78 29.95; 4.25 3.15 29.45; 3.95 0.36 29.18; 1.49 3.68 29.19; 2.50 1.86 28.87; -0.26 3.89 27.76; 2.19 0.12 27.45; 0.75 2.07 27.45; 3.50 2.60 27.16; 1.20 4.97 26.68; 0.89 0.67 26.66; 3.64 2.70 25.55; -0.57 3.66 25.53; 1.03 0.77 25.05; 2.34 3.25 24.76; 3.78 1.30 24.76; 0.89 4.74 24.45; 2.03 1.51 23.34; 0.58 3.01 23.02; -0.86 4.95 23.03; 0.28 0.23 22.75; 3.49 2.58 22.26; -0.73 3.54 22.24; 0.41 0.32 21.14; 1.72 1.27 21.10; -0.61 3.64 20.62; 4.61 0.85 20.35; 2.16 4.16 20.39; 3.17 2.35 20.01; 0.43 4.39 18.97; 2.88 0.63 18.56; 1.42 2.56 18.68; 4.15 3.12 18.24; 0.27 0.19 17.95; 1.56 1.20 17.80; 4.41 3.22 16.64; 0.29 4.09 16.74; 1.52 1.37 16.21; 3.37 4.06 15.73; 4.34 1.79 15.87; 5.43 0.06 15.82; 0.56 8.58 36.24; -0.81 10.02 36.41; 1.54 6.85 36.41; -1.06 7.38 35.94; 2.12 9.73 35.59; 1.85 5.45 35.66; -0.98 7.44 34.36; 0.35 8.42 34.22; 1.98 5.55 33.99; 3.26 8.02 33.55; -0.80 6.05 33.55; 1.88 9.55 33.26; 2.96 6.28 32.20; 1.53 7.79 31.84; 0.09 9.74 31.84; 2.85 10.27 31.59; -1.09 7.36 31.10; 0.22 8.32 31.07; 2.98 10.37 29.97; 2.66 6.05 29.95; 0.35 8.42 29.45; 0.05 5.63 29.19; 3.11 8.95 29.19; -1.40 7.13 28.87; 1.36 9.17 27.76; 3.81 5.39 27.46; 2.36 7.34 27.46; -0.40 7.87 27.16; 2.81 10.24 26.68; 2.50 5.94 26.66; -0.26 7.98 25.55; 1.05 8.94 25.53; 2.64 6.04 25.05; -1.56 8.52 24.76; -0.12 6.57 24.76; 2.50 10.02 24.45; 3.65 6.78 23.35; 2.20 8.28 23.02; 0.75 10.23 23.03; 1.90 5.49 22.77; -0.41 7.86 22.27; 0.89 8.82 22.23; 2.04 5.59 21.15; 3.35 6.54 21.12; 1.00 8.92 20.61; 0.73 6.13 20.38; -1.74 9.44 20.37; -0.72 7.63 20.03; 2.00 9.65 18.93; -0.98 5.91 18.63; 3.03 7.85 18.69; 0.22 8.34 18.22; 1.95 5.46 18.00; 3.23 6.48 17.86; 0.40 8.46 16.59; 1.73 9.42 16.70; 3.31 6.62 16.27; -0.84 9.18 15.81; 0.68 7.06 15.79; 1.74 5.29 15.87; -1.25 9.48 6.00; 2.47 0.26 7.84; -1.26 9.49 9.79; 2.52 0.27 11.77; -1.16 9.45 13.66; 1.50 9.48 6.00; 5.23 0.26 7.84; 1.50 9.49 9.81; 5.28 0.26 11.77; 1.57 9.48 13.53; 1.15 1.57 6.00; 2.59 2.89 7.84; 1.16 1.58 9.81; 2.62 2.89 11.72; 1.19 1.60 13.60; 3.91 1.57 6.00; -0.17 2.89 7.84; 3.92 1.57 9.79; -0.20 2.87 11.74; 3.95 1.55 13.68; 1.27 4.21 6.00; 2.70 5.53 7.84; 1.25 4.21 9.81; 2.67 5.55 11.74; 1.23 4.22 13.46; 4.02 4.21 6.00; -0.05 5.53 7.84; 4.01 4.21 9.79; -0.14 5.53 11.74; 4.00 4.23 13.64; 1.39 6.84 6.00; 2.82 8.16 7.84; 1.39 6.85 9.78; 2.83 8.17 11.71; 1.36 6.88 13.59; -1.37 6.84 6.00; 0.06 8.16 7.84; -1.37 6.85 9.77; 0.05 8.16 11.68; -1.43 6.85 13.57"}, "run_times": ["structure search with the learned potential PET-MAD and D3 (160 atoms): 344 s on 16 vCPUs (Intel Xeon).", "r²SCAN+rVV10 relaxation of the stack in our DFT code (160 atoms): 822 s on 32 vCPUs (AMD EPYC).", "r²SCAN+rVV10 gating of the stack with frozen ions in our DFT code (160 atoms): 699 s on 32 vCPUs (AMD EPYC).", "r²SCAN+rVV10 gating of the stack with relaxed ions in our DFT code (160 atoms): 3,620 s on 60 vCPUs (Intel Xeon).", "r²SCAN+rVV10 dielectric response of the bulk crystal in our DFT code (12 atoms): 65 s on 16 vCPUs (AMD EPYC)."]}